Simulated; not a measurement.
{"formula": "HfMn6Ge6", "space_group": "P6/mmm", "property": "shifts of the vibrations at Γ with pressure", "method": {"name": "harmonic modes at Γ, from force constants by displacements in r²SCAN, in cells with 2% less and more volume, with the shape and atoms relaxed, in the same magnetic order", "program": "The DFT code, with our own scripts for the modes and their slopes", "known_error": "In our only test on a metal, Sb, the slope was nearly twice the measured one, while in 14 insulators without moments, half of 62 measured slopes, all under 10 cm⁻¹ per GPa, were met within 0.4."}, "notes": ["A Grüneisen parameter is −d ln ν/d ln V, and a slope is that times the frequency over the bulk modulus, both at zero pressure and 0 K.", "In our tests, two codes' Grüneisen parameters differed by up to 0.15 for lines above 170 cm⁻¹, and mostly by up to 0.4 for those from 90 to 150, and none under 90 was compared. For a line near 90 cm⁻¹ that pressure softens fast, they were −5.9 and −4.4.", "In our tests on 20 non-magnetic metals in r²SCAN, 1.5 times the k-points along each axis changed the highest line's Grüneisen parameter by 3% or less in 18, and by 10 and 14% in the other two.", "The k-points can move a metal's low modes far: in our tests a denser mesh raised one by half in one metal, and made a large imaginary one real in another.", "The values leave out spin–orbit coupling.", "The remaining notes are on the crystal's structure and ground state.", "r²SCAN can give a metal moments that are too large, or that the real one lacks, and can choose the wrong order."], "caution": "Some of these results are doubtful; see the notes after them.", "structure": {"cell": {"a": 5.092, "c": 8.13}, "sites": [["Hf", "1a", 0, 0, 0], ["Mn", "6i", 0.5, 0, 0.2492], ["Ge", "2c", "1/3", "2/3", 0], ["Ge", "2d", "1/3", "2/3", 0.5], ["Ge", "2e", 0, 0, 0.3387]], "relaxed_in": "r²SCAN", "starting_structure": "a calculated one from the Materials Project"}, "values": {"highest_mode_slope_cm-1_per_GPa": 4.9, "highest_mode_gruneisen_parameter": 1.97, "least_gruneisen_parameter_of_modes_from_50_cm-1": 0.89, "modes": [{"frequency_cm-1": 87, "symmetry": "E1u", "allowed_in": "infrared", "gruneisen_parameter": 1.9, "slope_cm-1_per_GPa": 1.2, "kinetic_energy_and_motion": "Hf 56%, Ge 39%"}, {"frequency_cm-1": 104, "symmetry": "A2u", "allowed_in": "infrared", "gruneisen_parameter": 1.3, "slope_cm-1_per_GPa": 0.9, "kinetic_energy_and_motion": "Hf 53%, Ge 31%, Mn 16%"}, {"frequency_cm-1": 122, "symmetry": "E1g", "allowed_in": "Raman", "gruneisen_parameter": 1.1, "slope_cm-1_per_GPa": 0.9, "kinetic_energy_and_motion": "Ge 52%, Mn 48%"}, {"frequency_cm-1": 127, "symmetry": "E2g", "allowed_in": "Raman", "gruneisen_parameter": 1.7, "slope_cm-1_per_GPa": 1.5, "kinetic_energy_and_motion": "Ge 83%, Mn 17%; stretches Ge–Ge"}, {"frequency_cm-1": 144, "symmetry": "E1u", "allowed_in": "infrared", "gruneisen_parameter": 1.6, "slope_cm-1_per_GPa": 1.6, "kinetic_energy_and_motion": "Ge 79%, Mn 15%"}, {"frequency_cm-1": 169, "symmetry": "E2g", "allowed_in": "Raman", "gruneisen_parameter": 2.0, "slope_cm-1_per_GPa": 2.3, "kinetic_energy_and_motion": "Ge 96%; stretches Ge–Ge"}, {"frequency_cm-1": 170, "symmetry": "E1u", "allowed_in": "infrared", "gruneisen_parameter": 1.73, "slope_cm-1_per_GPa": 2.0, "kinetic_energy_and_motion": "Ge 76%, Hf 17%"}, {"frequency_cm-1": 186, "symmetry": "E1g", "allowed_in": "Raman", "gruneisen_parameter": 1.91, "slope_cm-1_per_GPa": 2.4, "kinetic_energy_and_motion": "Mn 54%, Ge 46%; stretches Mn–Ge"}, {"frequency_cm-1": 196, "symmetry": "B2g", "allowed_in": "neither Raman nor infrared", "gruneisen_parameter": 0.9, "slope_cm-1_per_GPa": 1.2, "kinetic_energy_and_motion": "Mn 100%"}, {"frequency_cm-1": 197, "symmetry": "E1u", "allowed_in": "infrared", "gruneisen_parameter": 1.92, "slope_cm-1_per_GPa": 2.6, "kinetic_energy_and_motion": "Ge 55%, Mn 44%; stretches Mn–Ge"}, {"frequency_cm-1": 198, "symmetry": "B1u", "allowed_in": "neither Raman nor infrared", "gruneisen_parameter": 0.89, "slope_cm-1_per_GPa": 1.2, "kinetic_energy_and_motion": "Mn 100%"}, {"frequency_cm-1": 200, "symmetry": "A2u", "allowed_in": "infrared", "gruneisen_parameter": 1.23, "slope_cm-1_per_GPa": 1.7, "kinetic_energy_and_motion": "Ge 71%, Hf 28%"}, {"frequency_cm-1": 208, "symmetry": "B1g", "allowed_in": "neither Raman nor infrared", "gruneisen_parameter": 1.29, "slope_cm-1_per_GPa": 1.9, "kinetic_energy_and_motion": "Ge 80%, Mn 20%"}, {"frequency_cm-1": 215, "symmetry": "A1g", "allowed_in": "Raman", "gruneisen_parameter": 2.13, "slope_cm-1_per_GPa": 3.1, "kinetic_energy_and_motion": "Ge 98%; stretches Ge–Ge"}, {"frequency_cm-1": 221, "symmetry": "A2u", "allowed_in": "infrared", "gruneisen_parameter": 2.19, "slope_cm-1_per_GPa": 3.3, "kinetic_energy_and_motion": "Ge 98%; stretches Mn–Ge"}, {"frequency_cm-1": 228, "symmetry": "E2u", "allowed_in": "neither Raman nor infrared", "gruneisen_parameter": 1.71, "slope_cm-1_per_GPa": 2.7, "kinetic_energy_and_motion": "Mn 100%; stretches Mn–Ge"}, {"frequency_cm-1": 240, "symmetry": "B1g", "allowed_in": "neither Raman nor infrared", "gruneisen_parameter": 1.66, "slope_cm-1_per_GPa": 2.7, "kinetic_energy_and_motion": "Ge 99%; stretches Mn–Ge"}, {"frequency_cm-1": 247, "symmetry": "A1g", "allowed_in": "Raman", "gruneisen_parameter": 1.93, "slope_cm-1_per_GPa": 3.3, "kinetic_energy_and_motion": "Mn 98%; stretches Mn–Ge"}, {"frequency_cm-1": 288, "symmetry": "E2g", "allowed_in": "Raman", "gruneisen_parameter": 1.58, "slope_cm-1_per_GPa": 3.1, "kinetic_energy_and_motion": "Mn 79%, Ge 21%; stretches Mn–Ge"}, {"frequency_cm-1": 291, "symmetry": "E1g", "allowed_in": "Raman", "gruneisen_parameter": 1.73, "slope_cm-1_per_GPa": 3.5, "kinetic_energy_and_motion": "Mn 98%"}, {"frequency_cm-1": 293, "symmetry": "E1u", "allowed_in": "infrared", "gruneisen_parameter": 1.77, "slope_cm-1_per_GPa": 3.6, "kinetic_energy_and_motion": "Mn 95%; stretches Mn–Ge"}, {"frequency_cm-1": 318, "symmetry": "A2u", "allowed_in": "infrared", "gruneisen_parameter": 1.73, "slope_cm-1_per_GPa": 3.8, "kinetic_energy_and_motion": "Ge 53%, Mn 47%; stretches Mn–Ge"}, {"frequency_cm-1": 336, "symmetry": "B2u", "allowed_in": "neither Raman nor infrared", "gruneisen_parameter": 1.94, "slope_cm-1_per_GPa": 4.5, "kinetic_energy_and_motion": "Mn 100%"}, {"frequency_cm-1": 359, "symmetry": "B1g", "allowed_in": "neither Raman nor infrared", "gruneisen_parameter": 1.97, "slope_cm-1_per_GPa": 4.9, "kinetic_energy_and_motion": "Mn 78%, Ge 22%; stretches Mn–Ge"}], "bulk_modulus_GPa": 146, "percent_change_of_axes_for_1_percent_of_volume": {"a": 0.35, "c": 0.3}}, "ground_state": {"method": "r²SCAN", "program": "dft", "energy_above_hull_meV_per_atom": 6, "magnetic_order": "antiferromagnetic"}, "notes_on_the_results": {"notes": ["If it's really a metal, free electrons largely hide the infrared lines.", "A separate calculation of its harmonic spectrum, by frozen waves, found no imaginary mode at its own wavevectors."]}, "run_times": {"this_property": ["r²SCAN relaxation in a fixed cell, 5 runs (26 atoms, 300 k-points, spin-polarised): from 33 s (1 step) to 65 s (3 steps) on 16 vCPUs (AMD EPYC), summing to 4.5 min.", "r²SCAN finite-difference Γ-point phonons with their ground state, 3 runs (26 atoms, 300 k-points, spin-polarised): 82 min to 1.9 h each on 16 vCPUs (Intel Xeon), summing to 4.8 h.", "Together these used 79 vCPU-hours."]}}